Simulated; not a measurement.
{"formula": "Pd2Se3", "space_group": "Pbcn", "property": "relaxed structure and formation energy", "method": {"name": "r²SCAN", "program": "dft", "known_error": "On compounds other than oxides and halides in our tests, it missed measured formation enthalpies by 0.06 eV per atom and volumes by 1.6% on average. Its competing phases and elements may have used any of our builds. Put on one zero, their energies agreed within 0.13 meV per atom in nine of ten, but about one magnetic run in fifty ended in another state."}, "notes": ["A learned potential took the relaxation's first steps, and DFT finished it. No distortion of lower symmetry was looked for, except any that an order of spins or orbitals brings, so the crystal may be unstable against one.", "The hull is built from a list of measured and predicted phases of these elements, in the same method. Most of those were relaxed by a learned potential and then loosely by DFT, which in a few left the potential's cell as it was.", "In our tests the cohesive energies of 22 transition metals missed by 0.4 eV per atom on average, and a compound carries its elements' errors in proportion.", "The states at the Fermi level are averaged over about 0.1 eV.", "A label such as Se1 counts that element's sites, in the structure's order.", "The formation energy is relative to fcc Pd (ferromagnetic in r²SCAN, unlike the real metal; the moments lower that metal by about 10 meV per Pd atom) and trigonal Se."], "values": {"formation_energy_eV_per_atom": -0.289, "energy_above_hull_meV_per_atom": 62, "cohesive_energy_eV_per_atom": 3.45, "band_gap_eV": 0.0, "states_at_fermi_level_per_eV_per_atom": 0.49, "unenhanced_sommerfeld_coefficient_mJ_per_K2_per_mol_of_atoms": 1.15, "density_g_per_cm3": 7.56, "volume_Å3_per_atom": 19.75, "magnetic_order": "none", "dimensions_of_bonding": 3, "is_polar": false, "nearest_neighbours_Å": {"Pd–Se": 2.52}, "neighbours": {"Pd": "6 Se at 2.52 to 2.61 Å [PdSe₆ octahedron, angles 80 to 109°]", "Se1": "4 Pd (2 at 2.52 and 2 at 2.61 Å)", "Se2": "4 Pd (1 at 2.55, 2 at 2.56 and 1 at 2.59 Å)"}, "shortest_distances_of_other_pairs_Å": {"Pd–Pd": 3.45}, "lowest_mixture_of_other_formulas": [{"formula": "PdSe2", "space_group": "Pbca", "share_of_atoms": 0.6, "formation_energy_eV_per_atom": -0.325, "structure_is_from": "the Materials Project"}, {"formula": "PdSe", "space_group": "P4_2/m", "share_of_atoms": 0.4, "formation_energy_eV_per_atom": -0.389, "structure_is_from": "the Materials Project"}], "energy_above_that_mixture_meV_per_atom": 62}, "structure": {"cell": {"a": 9.044, "b": 6.555, "c": 6.661}, "sites": [["Pd", "8d", 0.1048, 0.2462, 0.034], ["Se", "4c", 0, 0.5455, 0.25], ["Se", "8d", 0.1546, 0.1078, 0.3914]], "relaxed_in": "r²SCAN", "before_relaxation": {"source": "a calculated one from the Alexandria database", "space_group": "Pbcn", "cell": {"a": 9.11, "b": 6.611, "c": 6.696}, "sites": [["Pd", "8d", 0.1066, 0.2464, 0.0328], ["Se", "4c", 0, 0.5428, 0.25], ["Se", "8d", 0.1537, 0.108, 0.3909]]}}, "notes_on_the_results": {"notes": ["Through its 6 Se, Pd shares a face with 1 Pd, edges with 2 Pd, and corners with 11 Pd (Pd–Se–Pd 111 to 133°).", "Another structure of this formula, one from OQMD in space group Pmmn, lies 52 meV per atom below the crystal. That structure has a formation energy of −0.341 eV per atom and 24.9 Å³ per atom, and is listed with 10 atoms in its primitive cell. On its own mesh of k-points, that structure's gap is 0.3 eV in r²SCAN (a full calculation, which looks between those k-points, may find it up to 1 eV narrower, or closed).", "No lower state came from starting with parallel or opposed spins."]}, "run_times": {"relaxation_and_ground_state": ["The learned potential PET-MAD, first guess at the structure, which DFT may not use (20 atoms): 13 s on 4 vCPUs (AMD EPYC).", "r²SCAN single point, 2 runs (20 atoms): 37 s (96 k-points, light settings) and 60 s (24 k-points, spin-polarised) on 4 vCPUs (Intel Xeon).", "r²SCAN single point, 9 runs (20 atoms): from 22 s to 60 s (both of those: 96 k-points, spin-polarised, light settings) on 16 vCPUs (Intel Xeon), summing to 5.9 min.", "r²SCAN relaxation (20 atoms, 96 k-points, 5 steps): 32 s on 16 vCPUs (Intel Xeon).", "r²SCAN single point with band energies (20 atoms, 120 k-points, bands at 126 k-points): 61 s on 16 vCPUs (Intel Xeon).", "Together these used 2.1 vCPU-hours."]}}